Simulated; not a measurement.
{"subject": "Diffusion of one Ir adatom at an A step (with a square microfacet), with Zn in every second site of its edge, of Ir(111)", "series": ["Ir adatoms at an A step (with a square microfacet) of Ir(111), with a solute in its edge, in which the solute changes"], "substrate": "The cell has Ir₇₈Zn₂ and one adatom, in 10.84 × 11.18 Å at 90°, and is 24.3 Å high. It was cut from the fcc crystal (a = 3.834 Å in r²SCAN+rVV10), with close-packed rows along x, and its lowest 40 atoms are held. The slab is the vicinal (3 2 2) face, whose straight steps have no kinks and lie only four or five rows apart. The added element's arrangement is a chosen model, and wasn't compared with others, such as mixed, clustered or misfitted ones. The clean slab was relaxed in each semilocal method, also from one random shake, which found nothing lower by over 0.02 eV. No other reconstruction was tried, whatever the real face does.", "method": {"r²SCAN+rVV10": "Plane-wave PAW in the DFT code, with a cutoff of 570 eV (the middle of a smooth one), 3 × 3 k-points centred on Γ, Gaussian smearing of 0.15 eV extrapolated to zero, and a dipole correction. Spin is collinear, with a free moment. Each site and saddle is converged to 0.03 eV/Å on DFT's own forces, and each saddle's DFT curvature along its path is negative or nearly zero, unless a doubt says otherwise. Forces had an SCF tolerance of 1e-6 eV an atom, which is looser than the default. Each energy had the default, and the program's search for lower electronic states.", "PBEsol": "Converged in the same way at its own lattice constant (-0.1%), with a cutoff of 420 eV. Its points began at r²SCAN+rVV10's, and it had no search of its own for other sites or paths.", "RPBE": "Converged in the same way at its own lattice constant (+1.4%), with a cutoff of 420 eV. Its points began at r²SCAN+rVV10's, and it had no search of its own for other sites or paths.", "search": "The learned potential PET-MAD-S v1.6.0, corrected to this case's 42 r²SCAN+rVV10 points, proposed the structures. From 22 unlike places it found 11 sites and traced 10 paths between sites, and 6 exchanges with one surface atom, of which DFT followed the lowest if it came within about 0.6 eV of the hops. Every energy here is DFT's, but which sites a saddle joins, and the stability of each point in other directions, rest on that corrected potential.", "left_out": "The energies have no zero-point or thermal part, and no spin–orbit coupling. The cell is neutral, and the surface has no defects but those named."}, "known_errors": ["Against 5 measured barriers along steps, r²SCAN+rVV10's median error is 35% (0.27 eV), and against 10 measured Ehrlich–Schwoebel barriers it is 0.15 eV (120% of their mean size), with 0.68 eV the worst. PBEsol's are 39% and 136%, and RPBE's 30% and 98%. Always guessing the median measured value would err by 18% and 0.05 eV (44%), so both miss our marks. It was noticed afterwards that one measured descent probably counts from a trap at the step's brink. Counted so, r²SCAN+rVV10's median error falls to 0.10 eV (85%), which still misses. Real steps have kinks, at which descent can be easier. On flat faces, mostly of metals, r²SCAN+rVV10's barriers have a median error of 26% against 87 measurements, which misses our mark of 20%.", "Against 26 measured adsorption energies of metal atoms, nearly all on metals, r²SCAN+rVV10's median error is 26% (0.53 eV; always guessing the measured median gives 15%), and it binds too strongly in 21. That misses our mark of 10%.", "A harder search from other starts, begun on another potential, was made for 7 random cases of this sort (1 slower one had not ended, and may do worse). It changed none of 27 barriers by over 0.03 eV, and 1 more had a value in only one of the searches. Rearranged structures are only met by chance, and it met one over 0.1 eV below the usual search's lowest in none of those cases.", "In 4 random cases at steps, one more layer with a finer k-mesh and more vacuum changed barriers by a mean of 0.02 eV (4% of their mean size) and at most 0.05 eV, and adsorption energies by a mean of 0.01 eV (1% or less of their mean size) and at most 0.01 eV. It changed one case's Ehrlich–Schwoebel barriers by more, from +0.09 to -0.06 eV by a hop, and from -0.07 to -0.16 by exchange. Wider terraces weren't tried. "], "meanings": "An adsorption energy is from the clean slab and the free atom, and is negative where the atom binds. The terrace's hop runs along the step, between the first and second rows behind the edge's own. A barrier for descending counts from the lowest site at the brink, or from the terrace's if the brink has none. An Ehrlich–Schwoebel barrier is the descent's saddle less that of the terrace's hop. In an exchange the adatom takes the place of an atom of the edge, and pushes it out to the step's foot. Exchange on the terrace and along the foot isn't covered, though on some (100) faces it is the terrace's easier move.", "doubts": ["Some of these results are doubtful; see the notes after them."], "energies_eV": {"barrier for hopping along the step's foot": {"r²SCAN+rVV10": 1.41, "PBEsol": 1.449, "RPBE": 1.299}, "barrier for descending by a hop": {"r²SCAN+rVV10": 1.09, "PBEsol": 1.142, "RPBE": 0.948}, "Ehrlich–Schwoebel barrier, by a hop": {"r²SCAN+rVV10": 0.469, "PBEsol": 0.456, "RPBE": 0.284}, "barrier for descending by exchange": {"r²SCAN+rVV10": 0.066, "PBEsol": 0.065, "RPBE": 0.103}, "Ehrlich–Schwoebel barrier, by exchange": {"r²SCAN+rVV10": -0.555, "PBEsol": -0.621, "RPBE": -0.561}, "energy at the step's foot, from the terrace": {"r²SCAN+rVV10": -1.501, "PBEsol": -1.486, "RPBE": -1.208}, "adsorption energy at the step's foot": {"r²SCAN+rVV10": -6.982, "PBEsol": -7.677, "RPBE": -6.017}, "adsorption energy in the rearranged structure": {"r²SCAN+rVV10": -8.029}}, "agreement_between_methods": ["The barrier for hopping along the step's foot spans 0.150 eV among these 3 methods, or 11% of their mean size.", "The adsorption energy at the step's foot spans 1.660 eV among these 3 methods, or 24% of their mean size.", "Of descent by a hop and descent by exchange, descent by exchange is lower in r²SCAN+rVV10, PBEsol and RPBE.", "They agree on the sign of each energy that more than one of them gives."], "rates_per_second": {"about": "At 25, 100, 250 and 400 °C, for crossing one copy of that saddle from the site that its barrier counts from, by transition-state theory with no tunnelling or recrossing. Every method takes r²SCAN+rVV10's prefactors, which treat the adatom alone, on a held slab, as a quantum harmonic oscillator. The prefactors haven't been checked against measurements, and an error of 0.1 eV in a barrier changes a rate 49-fold at 25 °C and 5.6-fold at 400 °C.", "hopping on the terrace": {"prefactor": "2.7e12, 2.7e12, 2.7e12, 2.7e12 (from vibrations of 2.9, 2.9 and 4.8 THz at the site, and 3.0 and 4.9 THz across the saddle)", "r²SCAN+rVV10": "8.5e4, 2.7e6, 1.4e8, 1.3e9", "PBEsol": "2.9e3, 1.8e5, 2.1e7, 2.9e8", "RPBE": "1.3e4, 5.9e5, 4.8e7, 5.5e8", "fastest_over_slowest": "30, 15, 6.9, 4.5"}, "hopping along the step's foot": {"prefactor": "4.5e12, 4.4e12, 4.4e12, 4.4e12 (from vibrations of 2.9, 3.5 and 4.8 THz at the site, and 2.2 and 4.8 THz across the saddle)", "r²SCAN+rVV10": "6.6e-12, 4.0e-7, 1.2e-1, 1.2e2", "PBEsol": "1.4e-12, 1.2e-7, 4.9e-2, 6.3e1", "RPBE": "4.9e-10, 1.3e-5, 1.4e0, 8.3e2", "fastest_over_slowest": "3.4e2, 1.1e2, 28, 13"}, "descending by a hop": {"prefactor": "2.8e12, 2.8e12, 2.8e12, 2.8e12 (from vibrations of 2.8, 2.9 and 5.0 THz at the site, and 2.9 and 5.1 THz across the saddle)", "r²SCAN+rVV10": "1.0e-6, 5.3e-3, 8.8e1, 1.9e4", "PBEsol": "1.4e-7, 1.0e-3, 2.8e1, 7.8e3", "RPBE": "2.6e-4, 4.4e-1, 2.0e3, 2.2e5", "fastest_over_slowest": "1.9e3, 4.2e2, 74, 28"}, "descending by exchange": {"prefactor": "2.7e12, 2.7e12, 2.7e12, 2.7e12 (assumed to be that for hopping on the terrace, so these rates may be tenfold off or more)", "note": "The barrier is under 3 kT from 25 °C in r²SCAN+rVV10 and PBEsol, and from 250 °C in RPBE. The motion is then no longer by separate hops, and the rate is only a scale.", "r²SCAN+rVV10": "2.1e11, 3.5e11, 6.3e11, 8.7e11", "PBEsol": "2.2e11, 3.6e11, 6.4e11, 8.8e11", "RPBE": "4.9e10, 1.1e11, 2.8e11, 4.6e11", "fastest_over_slowest": "4.4, 3.3, 2.3, 1.9"}}, "sites_and_saddles_in_r²SCAN+rVV10": {"terrace site": {"nearest_neighbours_A": "2 Ir at 2.43, 1 Ir at 2.44", "distance_beyond_the_edge's_row_A": -3.02, "height_over_the_edge's_row_A": 1.85, "most_displaced_atom_of_the_slab": "Ir, by 0.20 Å", "adatom's_Bader_charge_e": -0.09, "adatom's_Hirshfeld_moment_muB": 0.86, "cell's_moment_muB": 2.02, "change_in_the_work_function_eV": -0.35, "atoms_around_the_adatom_A": "Ir 0.00 0.00 0.00; Ir -1.49 -1.18 -1.51; Ir 1.49 -1.18 -1.51; Ir 0.00 1.34 -2.04; Ir 2.73 1.17 -2.06; Ir -2.73 1.17 -2.06; Zn 0.00 -3.44 -1.15; Ir 0.00 -0.80 -3.87"}, "saddle on the terrace": {"nearest_neighbours_A": "1 Ir at 2.40, 1 Ir at 2.41", "distance_beyond_the_edge's_row_A": -3.37, "height_over_the_edge's_row_A": 1.95, "most_displaced_atom_of_the_slab": "Ir, by 0.23 Å", "adatom's_Bader_charge_e": -0.06, "adatom's_Hirshfeld_moment_muB": 1.31, "cell's_moment_muB": 2.4, "change_in_the_work_function_eV": -0.38, "adatom's_rough_share_of_the_motion_along_the_path": 0.94, "atoms_around_the_adatom_A": "Ir 0.00 0.00 0.00; Ir 0.75 -1.61 -1.62; Ir -0.79 0.93 -2.08; Ir 1.96 0.81 -2.02; Ir -2.05 -1.42 -1.61; Ir -0.76 -3.72 -1.24; Ir 3.39 -1.44 -1.66; Ir 0.61 3.14 -2.57; Ir -3.47 0.81 -2.09; Ir -0.74 -1.16 -3.93"}, "site at the brink": {"energy_over_the_terrace_site_eV": -0.177, "nearest_neighbours_A": "1 Ir at 2.37, 1 Ir at 2.42, 1 Zn at 2.45", "distance_beyond_the_edge's_row_A": -0.61, "height_over_the_edge's_row_A": 1.77, "most_displaced_atom_of_the_slab": "Zn, by 0.37 Å", "adatom's_Bader_charge_e": -0.25, "adatom's_Hirshfeld_moment_muB": 0.54, "cell's_moment_muB": 0.98, "change_in_the_work_function_eV": -0.31, "atoms_around_the_adatom_A": "Ir 0.00 0.00 0.00; Ir -1.48 -0.98 -1.57; Ir -0.06 1.39 -1.98; Zn 1.51 -1.25 -1.48; Ir 2.68 1.30 -2.02; Ir -2.80 1.29 -2.03; Ir -0.08 -0.76 -3.81"}, "saddle of the descent by a hop": {"energy_over_the_terrace_site_eV": 0.913, "nearest_neighbours_A": "1 Ir at 2.27, 1 Zn at 2.43", "distance_beyond_the_edge's_row_A": 0.95, "height_over_the_edge's_row_A": 1.72, "most_displaced_atom_of_the_slab": "Zn, by 0.22 Å", "adatom's_Bader_charge_e": -0.24, "adatom's_Hirshfeld_moment_muB": 0.83, "cell's_moment_muB": 1.01, "change_in_the_work_function_eV": -0.2, "adatom's_rough_share_of_the_motion_along_the_path": 0.96, "atoms_around_the_adatom_A": "Ir 0.00 0.00 0.00; Ir -1.24 0.59 -1.81; Zn 1.67 0.53 -1.68; Ir 0.13 2.85 -2.29; Ir -1.23 -1.50 -3.55; Ir 0.13 0.78 -4.04; Ir 1.49 -1.52 -3.60"}, "saddle of the descent by exchange": {"energy_over_the_terrace_site_eV": -0.111, "nearest_neighbours_A": "1 Zn at 2.41, 1 Ir at 2.41, 1 Ir at 2.46", "distance_beyond_the_edge's_row_A": -0.68, "height_over_the_edge's_row_A": 1.61, "most_displaced_atom_of_the_slab": "Zn, by 0.81 Å", "adatom's_Bader_charge_e": -0.27, "adatom's_Hirshfeld_moment_muB": 0.0, "change_in_the_work_function_eV": -0.23, "adatom's_rough_share_of_the_motion_along_the_path": 0.64, "atoms_around_the_adatom_A": "Ir 0.00 0.00 0.00; Zn -1.18 -1.68 -1.26; Ir 0.60 1.40 -1.86; Ir 1.83 -0.91 -1.38; Ir -2.09 1.19 -1.78; Ir 0.61 -0.80 -3.65; Ir 3.32 1.25 -1.86; Ir -3.62 -0.98 -1.43"}, "site at the step's foot": {"energy_over_the_terrace_site_eV": -1.501, "nearest_neighbours_A": "2 Ir at 2.51, 1 Ir at 2.53, 1 Zn at 2.60, 1 Ir at 2.73", "distance_beyond_the_edge's_row_A": 2.21, "height_over_the_edge's_row_A": -0.03, "most_displaced_atom_of_the_slab": "Zn, by 0.16 Å", "adatom's_Bader_charge_e": -0.17, "adatom's_Hirshfeld_moment_muB": 0.09, "cell's_moment_muB": 0.22, "change_in_the_work_function_eV": -0.1, "atoms_around_the_adatom_A": "Ir 0.00 0.00 0.00; Ir -1.30 2.11 -0.39; Ir 1.35 0.07 -2.12; Ir -1.42 0.06 -2.10; Zn 1.40 2.18 -0.17; Ir -0.04 -2.19 -1.63; Ir -0.02 2.40 -2.63; Ir 2.71 -2.22 -1.72; Ir -2.75 -2.23 -1.72"}, "saddle along the step's foot": {"energy_over_the_terrace_site_eV": -0.09, "nearest_neighbours_A": "1 Ir at 2.37, 1 Ir at 2.56, 1 Zn at 2.72, 1 Ir at 2.78", "distance_beyond_the_edge's_row_A": 2.82, "height_over_the_edge's_row_A": -0.17, "most_displaced_atom_of_the_slab": "Zn, by 0.16 Å", "adatom's_Bader_charge_e": -0.12, "adatom's_Hirshfeld_moment_muB": 1.01, "cell's_moment_muB": 1.6, "change_in_the_work_function_eV": -0.13, "adatom's_rough_share_of_the_motion_along_the_path": 0.92, "atoms_around_the_adatom_A": "Ir 0.00 0.00 0.00; Ir 0.30 0.76 -2.22; Ir -1.13 -1.62 -1.64; Zn 0.28 2.70 -0.16; Ir 1.63 -1.57 -1.61; Ir -2.44 0.70 -2.03; Ir -2.41 2.78 -0.37; Ir 3.01 0.71 -2.07; Ir 2.99 2.79 -0.38; Ir 0.28 -3.91 -1.23; Ir -1.08 3.01 -2.60"}, "rearranged structure": {"energy_over_the_terrace_site_eV": -2.548, "nearest_neighbours_A": "1 Ir at 2.62, 3 Ir at 2.63, 1 Zn at 2.64, 1 Ir at 2.65, 1 Ir at 2.69, 1 Ir at 2.72", "distance_beyond_the_edge's_row_A": -0.01, "height_over_the_edge's_row_A": 0.02, "most_displaced_atom_of_the_slab": "Zn, by 2.60 Å, with its neighbours 2 Ir at 2.56, 1 Ir at 2.61, 1 Ir at 2.64, 1 Ir at 2.76 Å", "adatom's_Bader_charge_e": -0.16, "adatom's_Hirshfeld_moment_muB": 0.0, "change_in_the_work_function_eV": -0.04, "atoms_around_the_adatom_A": "Ir 0.00 0.00 0.00; Ir -1.36 0.19 -2.23; Ir -1.35 2.22 -0.42; Ir 1.38 0.19 -2.23; Ir 1.38 2.21 -0.41; Zn 1.36 -2.22 0.43; Ir -2.65 -0.02 -0.01; Ir 2.69 -0.01 0.01; Ir -0.03 -2.11 -1.72; Ir 0.01 2.53 -2.71; Ir -2.71 -2.12 -1.67; Ir 2.77 -2.12 -1.71"}}, "clean_surface": {"work_function_eV": {"r²SCAN+rVV10": 5.28, "PBEsol": 5.27, "RPBE": 5.01}}, "free_atom": {"moment_muB": {"r²SCAN+rVV10": 3.0, "PBEsol": 3.0, "RPBE": 3.0}}, "notes_on_the_results": {"doubts": ["The search met a structure in which the atom has gone beneath the surface, or displaced or reacted with its atoms, and which is 1.05 eV lower in r²SCAN+rVV10. So any barriers are those of a metastable adatom. In r²SCAN+rVV10 that structure is the exchange's end."]}, "run_times": ["r²SCAN+rVV10 relaxation of a bulk metal in the DFT code (1 atoms): 12 s on 8 vCPUs (AMD EPYC).", "r²SCAN+rVV10 relaxation of a clean slab (80 atoms): 1,312 s on 16 vCPUs (AMD EPYC).", "search for sites and paths on the learned potential PET-MAD-S v1.6.0 (81 atoms): 665 s on 8 vCPUs (AMD EPYC).", "r²SCAN+rVV10 single points that steer the search in the DFT code, 9 runs (81 atoms): 358 to 645 s each on 16 vCPUs (AMD EPYC, Intel Xeon).", "search for sites and paths on the learned potential PET-MAD-S v1.6.0, corrected to the DFT points so far, 5 runs (81 atoms): 250 to 1,267 s each on 8 vCPUs (AMD EPYC, Intel Xeon).", "r²SCAN+rVV10 points that settle a minimum, and its search for lower states, in the DFT code, 5 runs (81 atoms): 939 to 1,415 s each on 16 vCPUs (AMD EPYC).", "r²SCAN+rVV10 points that settle a saddle, and its search for lower states, in the DFT code, 5 runs (81 atoms): 1,206 to 1,938 s each on 16 vCPUs (AMD EPYC).", "r²SCAN+rVV10 single point of a clean slab, with the search for lower states, in the DFT code (80 atoms): 983 s on 16 vCPUs (AMD EPYC).", "r²SCAN+rVV10 states of a free atom in the DFT code (1 atoms): 242 s on 8 vCPUs (AMD EPYC).", "r²SCAN+rVV10 single points for the adatom's vibrations in the DFT code, 6 runs (81 atoms): 832 to 1,415 s each on 16 vCPUs (AMD EPYC, Intel Xeon).", "PBEsol relaxation of a bulk metal in the DFT code (1 atoms): 8 s on 8 vCPUs (AMD EPYC).", "PBEsol relaxation of a clean slab, 2 runs (80 atoms): 46 to 321 s each on 16 vCPUs (AMD EPYC).", "PBEsol single point of a clean slab, with the search for lower states, in the DFT code (80 atoms): 392 s on 16 vCPUs (AMD EPYC).", "PBEsol states of a free atom in the DFT code (1 atoms): 30 s on 8 vCPUs (AMD EPYC).", "PBEsol points that settle a minimum, and its search for lower states, in the DFT code, 3 runs (81 atoms): 406 to 504 s each on 16 vCPUs (AMD EPYC, Intel Xeon).", "PBEsol points that settle a saddle, and its search for lower states, in the DFT code, 5 runs (81 atoms): 508 to 947 s each on 16 vCPUs (AMD EPYC).", "RPBE relaxation of a bulk metal in the DFT code (1 atoms): 9 s on 8 vCPUs (AMD EPYC).", "RPBE relaxation of a clean slab, 2 runs (80 atoms): 44 to 685 s each on 16 vCPUs (AMD EPYC).", "RPBE single point of a clean slab, with the search for lower states, in the DFT code (80 atoms): 421 s on 16 vCPUs (AMD EPYC).", "RPBE states of a free atom in the DFT code (1 atoms): 49 s on 8 vCPUs (AMD EPYC).", "RPBE points that settle a minimum, and its search for lower states, in the DFT code, 3 runs (81 atoms): 442 to 1,178 s each on 16 vCPUs (AMD EPYC, Intel Xeon).", "RPBE points that settle a saddle, and its search for lower states, in the DFT code, 5 runs (81 atoms): 551 to 1,188 s each on 16 vCPUs (AMD EPYC, Intel Xeon)."]}